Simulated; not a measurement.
{"formula": "Sr2Pt", "space_group": "C2/m", "property": "plasma frequency and Fermi velocity", "method": {"name": "r²SCAN+rVV10", "program": "The DFT code and BoltzTraP2 26.3.1", "known_error": "In our tests on 28 metals, its plasma frequencies missed the measured ones by 13% in the median and were mostly too high, most of all in the magnets Fe and FeSn, at 1.7 and 2.6 times the measured."}, "notes": ["BoltzTraP2 interpolated the bands from 792 irreducible k-points. The sums over the Fermi surface are at 300 K, without spin–orbit coupling. The plasma frequency is Drude's, unscreened. All electrons are taken to have one mean free path λ, which isn't calculated. Correlations that make electrons heavier are left out."], "caution": "The crystal's structure or ground state is in some doubt; see the notes after the results.", "structure": {"cell": {"a": 14.14, "b": 4.138, "c": 9.198, "beta": 128.75}, "sites": [["Sr", "4i", 0.0727, 0, 0.3871], ["Sr", "4i", 0.3155, 0, 0.9108], ["Pt", "4i", 0.3889, 0, 0.3144]], "relaxed_in": "r²SCAN+rVV10", "starting_structure": "a calculated one from the Alexandria database"}, "values": {"plasma_frequency_eV": 2.53, "rms_fermi_velocity_1e5_m_per_s": 4.4, "resistivity_times_mean_free_path_1e-16_ohm_m2": 36.1, "lowest_plasma_frequency_eV": 2.3, "highest_plasma_frequency_eV": 2.93, "resistivity_times_mean_free_path_along_best_axis_1e-16_ohm_m2": 28.6, "resistivity_times_mean_free_path_along_worst_axis_1e-16_ohm_m2": 42.4}, "ground_state": {"method": "r²SCAN+rVV10", "program": "dft", "energy_above_hull_meV_per_atom": 28, "magnetic_order": "none"}, "notes_on_the_results": {"notes": ["The plasma frequency is 2.93 eV at 5° from the normal to the bc plane, 2.31 at 5° from c and 2.30 along b, with a root mean square of 2.53. On their own k-mesh, these sums have 0.44 states per eV and atom at the Fermi level.", "The resistivity times λ is 28.6 × 10⁻¹⁶ Ω m² at 9° from the normal to the bc plane, 40.5 along b and 42.4 at 9° from c, with a harmonic mean of 36.1.", "The remaining notes are on the crystal's structure and ground state.", "Another structure of this formula, one from Alexandria in space group Fm-3m, lies 27 meV per atom below the crystal."]}, "run_times": {"this_property": ["r²SCAN+rVV10 single point with band energies, 5 runs (6 atoms, 240 k-points): from 15 s (bands at 104 k-points) to 19 s (bands at 792 k-points) on 16 vCPUs (Intel Xeon), summing to 84 s.", "BoltzTraP2, band interpolation and Boltzmann transport, 3 runs (6 atoms, 3 bands): from 3 s (275 irreducible k-points) to 6 s (792 irreducible k-points) on 4 vCPUs (Intel Xeon), summing to 13 s.", "Together these used 23 vCPU-minutes."]}}